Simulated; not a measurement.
{"formula": "K2O", "space_group": "Fm-3m", "property": "spin–orbit splittings at the band edges", "method": {"name": "r²SCAN with spin–orbit coupling", "program": "dft", "known_error": "In our tests on 11 semiconductors with no atom heavier than tellurium, r²SCAN's split-off energies were typically 5% under the measured ones (in Carrier and Wei, arXiv:cond-mat/0403409), while its gaps are usually too narrow, and its spin splittings have had only one test against measurement (Sakano et al., arXiv:1205.3005)."}, "notes": ["The bands, and so the gap, were made self-consistent with spin–orbit coupling, with no atom moved.", "The crystal has an inversion, which with time reversal keeps every level twofold, so no band's spins are split.", "The remaining notes are on the crystal's structure and ground state.", "The gap in r²SCAN is typically 20 to 30% too narrow, by our tests."], "structure": {"cell": {"a": 6.363}, "sites": [["K", "8c", 0.25, 0.25, 0.25], ["O", "4a", 0, 0, 0]], "relaxed_in": "r²SCAN", "starting_structure": "a measured one from the Crystallography Open Database"}, "values": {"r²SCAN_gap_without_the_coupling_eV": 2.25, "r²SCAN_gap_with_the_coupling_eV": 2.25, "valence_top_at": "X", "conduction_bottom_at": "Γ", "valence_spin_splitting_meV": 0, "valence_spin_splitting_coefficient_α_eV_Å": 0, "conduction_spin_splitting_meV": 0, "conduction_spin_splitting_coefficient_α_eV_Å": 0}, "ground_state": {"method": "r²SCAN", "program": "dft", "energy_above_hull_meV_per_atom": 0, "magnetic_order": "none"}, "notes_on_the_results": {"notes": ["Without the coupling, neither edge is a threefold level that lies clear of the other bands, so no split-off energy is given."]}, "run_times": {"this_property": ["r²SCAN+SOC single point with band energies (3 atoms, 5×5×5 k-mesh, with a search for the band edges over many further k-points): 6 s on 4 vCPUs (AMD EPYC)."]}}